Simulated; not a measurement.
{"formula": "ZnMo2O4", "space_group": "P-1", "property": "refractive index and optical absorption", "method": {"name": "r²SCAN+U by independent particles, moved to HSE06's gap, without excitons, local fields, phonons or spin–orbit coupling", "program": "dft", "known_error": "We have no test on magnets, and in our tests on 54 other crystals with direct gaps over 1.2 eV, it missed the refractive index measured below the gap by 3% on average."}, "notes": ["In a magnet one shift for all transitions is crude, and those within an ion's own shell, which colour many such crystals, are missing.", "The onsets share the error of HSE06's gap. In our one test on a magnet of a 4d or 5d metal HSE06's gap was about 2 eV wider than the measured one, and in 44 magnetic insulators of 3d metals it missed by 0.7 eV on average.", "The remaining notes are on the crystal's structure and ground state.", "The gap in r²SCAN+U may be too narrow, but a U on Mo or W can also open a gap in a crystal that is really a metal.", "r²SCAN+U can choose the wrong magnetic order, or give one to a crystal that really has none."], "caution": "Some of these results are doubtful; see the notes after them.", "values": {"refractive_index_at_long_wavelengths": 2.79, "electronic_permittivity": 7.76, "refractive_index_at_589_nm": 1.85, "refractive_index_at_589_nm_by_polarisation": {"at 36° from b": 1.7, "at 45° from a": 1.93, "at 16° from c": 2.22}, "birefringence_at_long_wavelengths": 0.705, "birefringence_at_589_nm": 0.519, "abbe_number": null, "onset_of_direct_absorption_at_1_per_μm_eV": 1.12, "onset_above_band_gap_eV": 0.06, "onset_of_direct_absorption_at_10_per_μm_eV": 1.45, "direct_absorption_at_589_nm_per_μm": 28, "efficiency_of_an_ideal_solar_cell_0.5_μm_thick_by_direct_absorption_percent": 30.6}, "structure": {"cell": {"a": 3.227, "b": 7.49, "c": 7.801, "alpha": 78.48, "beta": 79.42, "gamma": 78.02}, "sites": [["Zn", "2i", 0.1053, 0.4062, 0.3954], ["Mo", "2i", 0.1657, 0.0092, 0.691], ["Mo", "2i", 0.3576, 0.3181, 0.9644], ["O", "2i", 0.1314, 0.8255, 0.9044], ["O", "2i", 0.1791, 0.508, 0.146], ["O", "2i", 0.2203, 0.1328, 0.4184], ["O", "2i", 0.4608, 0.8517, 0.2336]], "relaxed_in": "r²SCAN+U (U = 2.7 eV on Mo)", "starting_structure": "a calculated one from the Materials Project"}, "ground_state": {"method": "r²SCAN+U", "program": "dft", "energy_above_hull_meV_per_atom": 123, "magnetic_order": "antiferromagnetic"}, "notes_on_the_results": {"notes": ["Every transition is moved up by 0.52 eV, which makes the least direct gap 1.08 eV, as in HSE06. That is also its band gap, to within 0.02 eV.", "The transition across r²SCAN+U's least direct gap is weak: its Kane energy 2|p|²/m is 0.06 eV, as a mean over polarisations. The first transition at that point whose mean Kane energy is 1 eV or more lies 0.62 eV higher.", "Some polarisation reaches 1 per μm at 1.08 eV, and at 1.36 eV all of them do, a spread of 0.28 eV. The first polarisation lies at 39° from a and the last at 38° from b, 80° apart. In between, the strongest absorption falls back to 2.0 per μm, at 1.16 eV.", "Up to 8 eV, the mean ε₂, smoothed by 0.1 eV, has peaks of 8.4 at 1.9 eV and 3.6 at 5.2 eV.", "Light of 589 nm lies above the direct gap, so the index there is the real part of a complex one, which we haven't tested and which can change fast with the wavelength. The mean index doesn't rise from 656 nm to 486, where it is 2.92 and 2.32, so it has no Abbe number.", "Sunlight (AM1.5G) offers 45.2 mA/cm² above the band gap of 1.06 eV, of which a film 500 nm thick on a mirror, with no reflection at its front, absorbs 43.3. With only the radiative loss of a perfect absorber with that gap, a film's efficiency would be 30.6%.", "HSE06 can hold up moments and open a false gap in a compound of a 4d or 5d metal that is really a metal, as many ruthenates and molybdates are.", "The remaining notes are on the crystal's structure and ground state.", "The crystal's relaxation began in space group P1 with 14 atoms in the primitive cell, and ended within 0.03 Å of the higher symmetry of space group P-1.", "The crystal lies 123 meV per atom above another structure of this formula, one from the Materials Project in space group Fd-3m.", "A U works against bonds between atoms of Mo or W, and favours moments in their place. In this crystal, atoms of Mo or W have moments, and their polyhedra share edges or faces. Not all such neighbours really bond. But if these do, their moments, their couplings and the gap may be false, and a form with shorter bonds may be more stable. An oxide may also seem much more stable than it is: of 36 with such moments, the U lowered the energy above the hull in 28, and by over 100 meV per atom in 11."]}, "run_times": {"this_property": ["HSE06 single point with band energies (28 atoms, 24 k-points, bands at 6 k-points, spin-polarised): 99 s on 16 vCPUs (AMD EPYC).", "r²SCAN+U single point with independent-particle optics (28 atoms, 128 k-points, 64-point k-mesh for the optics, 247 bands, k·p interpolation between the k-points, spin-polarised): 2.6 min on 16 vCPUs (AMD EPYC).", "r²SCAN+U single point with independent-particle optics (28 atoms, 128 k-points, 1 k-point for the optics, 76 empty bands, spin-polarised): 68 s on 16 vCPUs (AMD EPYC).", "Together these used 86 vCPU-minutes."]}}